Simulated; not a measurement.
{"formula": "Sc2VRu5Si2", "space_group": "P4/mbm", "property": "relaxed structure and formation energy", "method": {"name": "r²SCAN", "program": "dft", "known_error": "On alloys and other crystals with few anions or none in our tests, it missed measured formation enthalpies by 0.05 eV per atom and volumes by 1.5% on average. Its competing phases and elements may have used any of our builds. Put on one zero, their energies agreed within 0.13 meV per atom in nine of ten, but about one magnetic run in fifty ended in another state."}, "notes": ["A learned potential took the relaxation's first steps, and DFT finished it. No distortion of lower symmetry was looked for, except any that an order of spins or orbitals brings, so the crystal may be unstable against one.", "The hull is built from a list of measured and predicted phases of these elements, in the same method. Most of those were relaxed by a learned potential and then loosely by DFT, which in a few left the potential's cell as it was.", "In our tests the cohesive energies of 22 transition metals missed by 0.4 eV per atom on average, and a compound carries its elements' errors in proportion.", "The states at the Fermi level are averaged over about 0.1 eV.", "A label such as Ru1 counts that element's sites, in the structure's order.", "Our list of phases has no other structure of this formula, so none was compared."], "values": {"formation_energy_eV_per_atom": -0.704, "energy_above_hull_meV_per_atom": 0, "cohesive_energy_eV_per_atom": 6.06, "band_gap_eV": 0.0, "states_at_fermi_level_per_eV_per_atom": 0.45, "unenhanced_sommerfeld_coefficient_mJ_per_K2_per_mol_of_atoms": 1.06, "density_g_per_cm3": 7.94, "volume_Å3_per_atom": 14.69, "magnetic_order": "none", "dimensions_of_bonding": 3, "is_polar": false, "nearest_neighbours_Å": {"Ru–Si": 2.34, "V–Ru": 2.59, "Sc–Si": 2.73}, "neighbours": {"Sc": "3 Si (1 at 2.73 and 2 at 2.95 Å), 10 Ru (2 at 2.83, 4 at 2.98 and 4 at 3.06 Å) and 2 Sc at 3.13 Å", "V": "8 Ru at 2.59 Å and 2 V at 3.13 Å", "Ru1": "4 Si at 2.36 Å, 4 Sc at 2.83 Å and 6 Ru (4 at 2.96 and 2 at 3.13 Å)", "Ru2": "2 Si at 2.34 Å (84° apart), 2 V at 2.59 Å, 6 Ru at 2.92 to 3.16 Å and 4 Sc (2 at 2.98 and 2 at 3.06 Å)", "Si": "6 Ru (4 at 2.34 and 2 at 2.36 Å) and 3 Sc (1 at 2.73 and 2 at 2.95 Å)"}, "shortest_distances_of_other_pairs_Å": {"Si–Si": 3.13, "Sc–V": 3.59, "V–Si": 3.8}, "lowest_mixture_of_other_formulas": [{"formula": "Sc2Ru5Si3", "space_group": "P4/mbm", "share_of_atoms": 0.6, "formation_energy_eV_per_atom": -0.788, "structure_is_by_analogy": true}, {"formula": "ScVRu2", "space_group": "P4/mmm", "share_of_atoms": 0.32, "formation_energy_eV_per_atom": -0.522, "structure_is_from": "OQMD"}, {"formula": "Ru2VSi", "space_group": "Fm-3m", "share_of_atoms": 0.08, "formation_energy_eV_per_atom": -0.643, "structure_is_from": "the Materials Project"}], "energy_above_that_mixture_meV_per_atom": -13}, "structure": {"cell": {"a": 9.691, "c": 3.128}, "sites": [["Sc", "4g", 0.1717, 0.6717, 0], ["V", "2a", 0, 0, 0], ["Ru", "2c", 0, 0.5, 0.5], ["Ru", "8j", 0.0677, 0.2017, 0.5], ["Si", "4g", 0.3706, 0.8706, 0]], "relaxed_in": "r²SCAN", "before_relaxation": {"source": "a calculated one from the Alexandria database", "space_group": "P4/mbm", "cell": {"a": 9.761, "c": 3.144}, "sites": [["Sc", "4g", 0.1716, 0.6716, 0], ["V", "2a", 0, 0, 0], ["Ru", "2c", 0, 0.5, 0.5], ["Ru", "8j", 0.067, 0.2013, 0.5], ["Si", "4g", 0.3704, 0.8704, 0]]}}, "notes_on_the_results": {"notes": ["The formation energy is relative to hcp Sc (ferromagnetic in r²SCAN, unlike the real metal; the moments lower that metal by about 40 meV per Sc atom), bcc V, hcp Ru and diamond Si.", "The relaxed crystal is itself among the listed phases, one from Alexandria.", "No lower state came from starting with parallel spins."]}, "run_times": {"relaxation_and_ground_state": ["The learned potential PET-OMat, first guess at the structure, which DFT may not use (20 atoms): 9 s on 4 vCPUs (AMD EPYC).", "r²SCAN single point, 2 runs (20 atoms): 17 s (144 k-points, light settings) and 28 s (32 k-points, spin-polarised) on 4 vCPUs (AMD EPYC).", "r²SCAN single point, 3 runs (20 atoms): from 12 s (288 k-points) to 14 s (144 k-points, spin-polarised, light settings) on 16 vCPUs (AMD EPYC), summing to 39 s.", "r²SCAN relaxation (20 atoms, 126 k-points, 5 steps): 14 s on 16 vCPUs (AMD EPYC).", "r²SCAN single point with band energies (20 atoms, 144 k-points, bands at 108 k-points): 20 s on 16 vCPUs (AMD EPYC).", "Together these used 23 vCPU-minutes."]}}